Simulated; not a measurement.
{"material": "amorphous Ta₇₂Si₂₈ oxide", "family": "amorphous high-κ oxides", "design": {"base": "Ta", "second": "Si", "second_percent": 28, "third": null, "third_percent": 0, "fourth": null, "fourth_percent": 0, "nitrogen": 0}, "nominal_atomic_percent": {"O": 70.24, "Si": 8.33, "Ta": 21.43}, "method": "One cell of this glass, which learned potentials quenched from the melt and DFT then relaxed. One cell's values scatter about the glass's. Springs kept the hot anions from pairing. So fast a quench leaves more disorder than a real glass has, and the composition may really crystallise or unmix. VASP then calculated the cells in r²SCAN+rVV10 at one k-point, without spin. A cell counts as relaxed if no force is over 0.15 eV/Å. A learned potential proposes how the ions follow a strain or a field, and directions in which it slides are pinned. That can leave one cell's modulus a fifth too high. The moduli are Voigt's averages, an upper bound. Neighbours are counted within 1.32 times the cation's usual distance to its three nearest anions, and their means are over the cations. The mean bond length averages each kind of bond's median. The formation energy is from the elements' crystals and molecules, whose runs had their own cutoff and k-meshes, with no correction. The electrons' responses are plain r²SCAN's. The spectrum is of independent electrons on a finer mesh, with the empty bands raised by HSE06's shift. Tauc's line is fitted where α is 30,000 to 200,000 per cm, and no gap is given where it ends well below the cells' lowest transitions. The index is at 633 nm, from ε∞ in a finite field, with that spectrum's dispersion.", "check_against_measurements": {"summary": "Against measurements on dense films and bulk glasses of oxides and oxynitrides, this method's mean error, and its root-mean-square error in a change, were: density 1% low and 5% (45 cases); Young's modulus 18% low and 21% (29 cases); index 1% high and 3% (34 cases); dielectric constant κ 3% low and 37% (76 cases); Tauc gap 13% low and 23% (31 cases, and 1 with no value). Over amorphous materials of all sorts, they were 1% high and 2% for 50 bond lengths, and 1% high and 13% for 53 coordination numbers. No formation energy or thermal conductivity was compared.", "properties": {"density": {"bar": "met", "least_change_taken_as_resolved": "12%"}, "Young's modulus": {"bar": "missed, with an error in a change of 21% (23% among films), against a bar of 11% and 64% for predicting no change", "least_change_taken_as_resolved": "26%"}, "refractive index": {"bar": "missed, with an error in a change of 4.1% among films, against a bar of 3.5% and 19% for predicting no change", "least_change_taken_as_resolved": "7%"}, "dielectric constant κ": {"bar": "missed, with an error in a change of 37% (45% among films), against a bar of 15% and 90% for predicting no change", "least_change_taken_as_resolved": "57%"}, "Tauc gap": {"bar": "missed, with an error in a change of 23%, against a bar of 9% and 39% for predicting no change", "least_change_taken_as_resolved": "26%"}, "mean bond length": {"bar": "missed, with an error in a change of 2.7% among films, against a bar of 2% and 22% for predicting no change", "least_change_taken_as_resolved": "4%"}, "mean coordination number": {"bar": "missed, with an error in a change of 13% (15% among films), against a bar of 10% and 69% for predicting no change", "least_change_taken_as_resolved": "17%"}}}, "atoms_in_the_cell": {"O": 73, "Si": 9, "Ta": 22}, "density_g_per_cm3": 6.024, "youngs_modulus_gpa": 88.773, "mean_coordination": 5.226, "mean_bond_length_angstrom": 1.874, "formation_energy_ev_per_atom": -2.995, "bulk_modulus_gpa": 57.4, "shear_modulus_gpa": 35.731, "failures": [], "structure_from_the_learned_potential": {"cubic_cell_side_angstrom": 11.473, "positions_angstrom": {"O": [[2.055, 6.151, 0.116], [6.337, 11.361, 11.421], [0.286, 6.085, 8.119], [4.42, 7.466, 11.411], [9.729, 4.228, 8.656], [5.142, 1.882, 1.064], [10.201, 5.781, 5.228], [6.42, 5.9, 10.77], [0.071, 11.199, 4.062], [3.764, 11.139, 0.501], [10.358, 3.456, 3.561], [10.713, 3.339, 6.678], [6.124, 10.959, 3.346], [1.359, 2.653, 8.38], [3.827, 3.749, 8.735], [4.658, 6.604, 8.659], [9.849, 5.626, 2.359], [7.429, 10.347, 6.513], [3.173, 3.76, 2.139], [11.102, 8.266, 6.639], [10.573, 0.008, 1.371], [6.657, 7.01, 6.87], [8.896, 5.244, 11.167], [1.001, 10.653, 11.223], [1.657, 8.929, 4.862], [0.304, 7.145, 3.196], [9.766, 3.251, 1.065], [9.529, 8.507, 2.151], [4.057, 4.68, 11.156], [2.998, 6.789, 3.722], [2.517, 8.487, 1.26], [0.588, 4.238, 1.463], [8.833, 10.863, 10.839], [1.54, 9.677, 7.417], [0.16, 4.271, 10.132], [3.157, 10.034, 3.074], [1.669, 0.701, 2.175], [5.132, 8.385, 5.181], [10.256, 11.039, 6.403], [2.326, 2.705, 10.909], [6.949, 3.828, 0.912], [3.429, 1.697, 3.854], [8.328, 2.744, 9.97], [0.9, 2.433, 4.704], [2.355, 8.505, 10.163], [1.401, 4.645, 6.435], [7.189, 6.365, 1.588], [8.957, 11.201, 4.007], [9.307, 6.978, 7.803], [3.744, 1.248, 7.413], [8.131, 10.715, 1.904], [8.259, 7.168, 4.559], [6.41, 4.062, 8.694], [11.11, 10.924, 9.198], [7.318, 1.147, 4.769], [4.559, 1.326, 10.067], [8.039, 4.572, 6.588], [2.466, 11.334, 9.0], [5.404, 8.496, 2.419], [3.396, 6.682, 6.39], [3.828, 4.129, 4.718], [7.493, 1.63, 2.256], [4.275, 9.368, 7.639], [0.619, 9.608, 2.256], [1.167, 4.995, 4.013], [1.743, 11.453, 5.852], [4.253, 10.847, 5.47], [10.44, 8.996, 4.389], [7.146, 8.95, 0.137], [11.308, 8.368, 9.224], [10.719, 1.822, 10.539], [5.584, 3.251, 3.131], [8.13, 1.65, 7.386]], "Si": [[6.342, 2.659, 1.83], [4.945, 0.687, 0.003], [7.54, 0.366, 3.295], [10.884, 7.428, 7.995], [7.618, 10.51, 0.374], [10.567, 4.163, 2.113], [4.004, 3.139, 3.41], [7.455, 5.262, 0.39], [2.79, 7.569, 11.405]], "Ta": [[5.026, 5.056, 9.598], [9.852, 7.176, 3.455], [2.624, 5.46, 5.115], [4.848, 7.709, 6.978], [3.187, 10.957, 7.11], [8.343, 6.376, 6.306], [10.191, 10.253, 2.776], [8.057, 3.325, 8.163], [1.807, 8.178, 3.189], [6.012, 7.703, 0.921], [2.295, 4.218, 0.524], [1.654, 0.936, 4.152], [9.893, 3.637, 10.675], [0.141, 9.889, 5.779], [11.266, 4.155, 5.063], [0.234, 4.174, 8.145], [4.825, 9.83, 4.003], [8.412, 0.231, 6.056], [3.065, 2.08, 9.077], [10.599, 0.067, 10.912], [2.13, 10.613, 1.322], [1.179, 9.784, 9.307]]}}, "structure_relaxed_by_dft": {"cubic_cell_side_angstrom": 11.419, "positions_angstrom": {"O": [[2.033, 6.181, 0.145], [6.275, 11.224, 0.023], [0.396, 6.169, 8.173], [4.402, 7.491, 11.27], [9.954, 4.267, 8.886], [5.048, 1.864, 0.966], [10.122, 5.754, 5.27], [6.411, 5.95, 10.775], [0.029, 11.15, 4.031], [3.674, 11.093, 0.403], [10.234, 3.335, 3.642], [10.668, 3.374, 6.791], [6.085, 10.869, 3.346], [1.481, 2.684, 8.276], [4.029, 3.633, 8.604], [4.661, 6.469, 8.579], [9.649, 5.52, 2.48], [7.362, 10.29, 6.572], [2.873, 3.738, 2.007], [11.025, 8.216, 6.602], [10.496, 0.032, 1.376], [6.648, 6.948, 6.893], [8.946, 5.208, 11.167], [0.914, 10.603, 11.168], [1.595, 8.84, 4.787], [0.212, 7.073, 3.118], [9.421, 3.141, 1.169], [9.41, 8.463, 2.137], [3.949, 4.677, 11.009], [2.953, 6.756, 3.587], [2.48, 8.495, 1.206], [0.201, 4.153, 1.191], [8.799, 10.915, 10.779], [1.517, 9.64, 7.36], [0.599, 4.345, 10.178], [3.092, 10.01, 3.021], [1.583, 0.728, 2.135], [5.127, 8.279, 5.123], [10.191, 10.983, 6.386], [2.485, 2.602, 10.757], [6.856, 3.786, 0.764], [3.365, 1.705, 3.727], [8.758, 2.567, 10.058], [0.882, 2.422, 4.755], [2.305, 8.508, 10.053], [1.372, 4.677, 6.389], [7.188, 6.308, 1.617], [8.866, 11.19, 4.035], [9.29, 6.935, 7.878], [3.813, 1.185, 7.253], [8.104, 10.684, 1.912], [8.168, 7.135, 4.617], [6.654, 3.945, 8.992], [11.081, 11.087, 9.136], [7.214, 1.162, 4.832], [4.673, 1.198, 9.886], [8.116, 4.524, 6.776], [2.46, 11.341, 8.915], [5.356, 8.421, 2.332], [3.381, 6.63, 6.313], [3.709, 4.127, 4.576], [7.332, 1.652, 2.298], [4.278, 9.286, 7.6], [0.545, 9.555, 2.208], [1.051, 4.963, 3.967], [1.72, 11.374, 5.786], [4.188, 10.683, 5.369], [10.332, 8.953, 4.368], [7.213, 8.874, 0.121], [11.158, 8.484, 9.198], [11.113, 1.953, 10.798], [5.395, 3.377, 2.924], [8.183, 1.631, 7.462]], "Si": [[6.228, 2.668, 1.733], [4.914, 0.634, 11.357], [7.442, 0.409, 3.349], [10.848, 7.447, 8.006], [7.623, 10.452, 0.366], [10.282, 4.036, 2.185], [3.823, 3.178, 3.224], [7.477, 5.225, 0.396], [2.778, 7.585, 11.294]], "Ta": [[5.078, 4.951, 9.545], [9.702, 7.151, 3.462], [2.565, 5.488, 4.996], [4.847, 7.625, 6.933], [3.209, 10.855, 7.001], [8.357, 6.314, 6.37], [10.062, 10.223, 2.762], [8.279, 3.258, 8.348], [1.698, 8.128, 3.089], [6.029, 7.619, 0.823], [2.134, 4.204, 0.276], [1.618, 0.936, 4.114], [10.201, 3.696, 10.869], [0.128, 9.845, 5.739], [11.173, 4.118, 5.101], [0.397, 4.238, 8.14], [4.8, 9.668, 3.884], [8.341, 0.231, 6.1], [3.156, 1.973, 8.952], [10.573, 0.211, 10.886], [2.09, 10.587, 1.306], [1.131, 9.832, 9.247]]}}, "run_times": ["melt and quench on the learned potential PET-MAD-S 1.6 (with VASP's single points, to correct its pressure), 6 runs (101 to 104 atoms): 5,160 to 9,896 s each on 4 vCPUs (AMD EPYC).", "r²SCAN+rVV10 relaxation in VASP, 6 runs (101 to 104 atoms): 388 to 2,148 s each on 16 vCPUs (AMD EPYC, Intel Xeon).", "r²SCAN response to a field in VASP, 4 runs (101 to 104 atoms): 1,765 to 2,990 s each on 16 vCPUs (AMD EPYC).", "r²SCAN+rVV10 force constants in VASP, 4 runs (101 to 104 atoms): 530 to 1,048 s each on 16 vCPUs (AMD EPYC, Intel Xeon).", "r²SCAN+rVV10 elastic constants in VASP, 6 runs (101 to 104 atoms): 1,096 to 1,418 s each on 16 vCPUs (AMD EPYC, Intel Xeon).", "HSE06 levels in VASP, 4 runs (101 to 104 atoms): 207 to 288 s each on 16 vCPUs (AMD EPYC, Intel Xeon).", "r²SCAN optical spectrum in VASP, 4 runs (101 to 104 atoms): 538 to 1,349 s each on 16 vCPUs (AMD EPYC)."]}